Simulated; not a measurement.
{"material": "amorphous Sb₃₁Te₄₅Se₂₄", "family": "selector and phase-change alloys", "design": {"base": "Te", "second": "Se", "second_percent": 24, "third": "Sb", "third_percent": 31, "fourth": null, "fourth_percent": 0}, "nominal_atomic_percent": {"Sb": 31.0, "Se": 24.0, "Te": 45.0}, "method": "One cell of this glass, which learned potentials quenched from the melt and DFT then relaxed. One cell's values scatter about the glass's. The melts were cooled under a load, which was chosen to bring six trial glasses near their measured densities. So fast a quench leaves more disorder than a real glass has, and the composition may really crystallise or unmix. The cells were relaxed in r²SCAN+rVV10 at one k-point, without spin, first by VASP and then more tightly by our DFT code, which moved this cell's atoms by up to 0.08 Å. The density, the neighbours, the spectrum and HSE06's levels are our DFT code's, of the cells as it left them. The moduli, the formation energy and any dielectric constant are VASP's, of the cells as VASP had left them. A cell counts as relaxed if no force is over 0.15 eV/Å. A learned potential proposes how the ions follow a strain or a field, and directions in which it slides are pinned. That can leave one cell's modulus a fifth too high. The moduli are Voigt's averages, an upper bound. Neighbours are counted within 0.4 Å of the sum of their covalent radii but not across four-membered rings, and their means are over the atoms. The mean bond length averages each kind of bond's median. The formation energy is from the elements' crystals and molecules, whose runs had their own cutoff and k-meshes, with no correction. The electrons' responses are plain r²SCAN's. The spectrum is our DFT code's, of independent electrons on a 2×2×2 mesh, with the empty bands raised by HSE06's shift. Tauc's line is fitted where α is 100,000 to 400,000 per cm. The index is at 1550 nm, from that spectrum alone. The index leaves out the defects' absorption, below the Tauc gap or under 0.25 eV in r²SCAN. From that cut up to the foot of the range of Tauc's fit, or to 0.2 eV above the cut if that is higher, ε₂ is capped by a curve of Tauc's form, (1 − cut/E)², which is scaled to meet the spectrum there, so that ε₂ falls to zero with no step. That shape is a choice. The cut, and the share of ε₂ that the cap keeps, are the whole glass's. A nearly gapless cell's index can be a fifth from the others'. In plain r²SCAN this cell's gap is 0.31 eV at Γ, but 0.17 eV on the spectrum's mesh, so a gap at Γ overstates its band gap.", "check_against_measurements": {"summary": "Against measurements on chalcogenide films and glasses, this method's mean error, and its root-mean-square error in a change, were: density 3% low and 4% (32 cases, and 1 with no value); Young's modulus 14% low and 20% (32 cases); index 7% high and 11% (18 cases); dielectric constant κ 4% high and 24% (8 cases, and 2 with no value); Tauc gap 22% low and 29% (27 cases). Over amorphous materials of all sorts, they were 1% high and 2% for 50 bond lengths, and 1% high and 13% for 53 coordination numbers. Between like materials the Tauc gap did no better than predicting no change. There were too few cases to judge dielectric constant κ. No formation energy or thermal conductivity was compared. The check didn't have the cap on the spectrum, or our DFT code's relaxation, spectra and levels, so the errors with those are untested.", "properties": {"density": {"bar": "met", "least_change_taken_as_resolved": "10%"}, "Young's modulus": {"bar": "missed, with an error in a change of 20%, against a bar of 13% and 44% for predicting no change", "least_change_taken_as_resolved": "22%"}, "refractive index": {"bar": "missed, with an error in a change of 11%, against a bar of 3.5% and 22% for predicting no change", "least_change_taken_as_resolved": "13%"}, "mean bond length": {"bar": "missed, with an error in a change of 2.7% among films, against a bar of 2% and 22% for predicting no change", "least_change_taken_as_resolved": "4%"}, "mean coordination number": {"bar": "missed, with an error in a change of 13% (15% among films), against a bar of 10% and 69% for predicting no change", "least_change_taken_as_resolved": "17%"}}, "failed": {"Tauc gap, between like materials": "an error in a change of 29%, against a bar of 9% and 24% for predicting no change"}}, "atoms_in_the_cell": {"Sb": 32, "Se": 25, "Te": 46}, "density_g_per_cm3": 5.613, "youngs_modulus_gpa": null, "mean_coordination": 2.524, "mean_bond_length_angstrom": 2.777, "formation_energy_ev_per_atom": -0.049, "refractive_index": 4.096, "tauc_gap_ev": 0.89, "bulk_modulus_gpa": null, "shear_modulus_gpa": null, "hse06_gap_between_levels_at_gamma_ev": 0.486, "failures": ["It gave no response to a field. As VASP had left it, its gap in r²SCAN is under 0.25 eV, which is too narrow for a finite field."], "structure_from_the_learned_potential": {"cubic_cell_side_angstrom": 14.895, "positions_angstrom": {"Sb": [[3.37, 10.993, 7.006], [10.508, 7.056, 14.636], [5.586, 14.609, 6.336], [1.368, 9.186, 13.63], [3.313, 5.037, 1.432], [10.666, 3.34, 12.671], [2.99, 1.638, 8.685], [8.607, 12.135, 4.512], [5.363, 4.504, 10.369], [14.505, 4.325, 0.156], [11.851, 1.452, 0.963], [2.201, 1.969, 13.468], [6.3, 0.665, 10.594], [3.485, 7.925, 10.217], [14.093, 1.999, 7.081], [8.534, 12.64, 8.346], [6.843, 5.694, 0.682], [11.831, 5.371, 4.055], [7.536, 7.774, 11.646], [11.502, 10.965, 2.028], [11.753, 9.147, 11.801], [0.483, 13.692, 7.256], [0.571, 10.618, 9.776], [1.116, 5.164, 8.476], [2.061, 13.584, 3.754], [7.708, 6.666, 3.954], [11.661, 8.675, 6.296], [14.389, 12.943, 1.071], [7.14, 6.979, 7.825], [5.525, 14.444, 2.378], [5.755, 11.355, 0.694], [5.697, 11.717, 11.715]], "Se": [[5.975, 12.954, 8.529], [11.919, 4.08, 0.766], [7.554, 8.006, 1.58], [3.76, 0.221, 10.941], [14.247, 10.916, 13.346], [14.001, 7.084, 14.829], [8.508, 5.678, 13.574], [8.483, 10.474, 6.693], [2.448, 3.682, 10.263], [14.154, 10.604, 2.184], [7.899, 5.604, 10.123], [11.839, 13.096, 0.485], [12.532, 1.49, 12.591], [13.199, 3.01, 4.24], [2.336, 12.649, 8.822], [11.55, 6.571, 12.283], [9.874, 9.455, 13.887], [2.794, 10.149, 11.623], [0.305, 0.646, 9.193], [2.441, 0.121, 5.885], [0.714, 1.611, 0.681], [5.852, 9.809, 13.527], [1.887, 9.029, 7.986], [4.683, 5.985, 8.102], [5.839, 2.227, 8.511]], "Te": [[13.768, 8.136, 9.741], [3.708, 7.484, 5.165], [8.38, 14.217, 2.157], [13.201, 11.581, 8.122], [4.694, 2.114, 0.126], [9.266, 1.701, 14.572], [6.414, 2.689, 12.667], [6.108, 9.047, 5.737], [9.417, 2.72, 10.134], [7.698, 4.527, 6.281], [2.821, 1.843, 2.563], [8.718, 11.823, 0.711], [14.262, 14.376, 3.553], [0.077, 13.0, 12.035], [5.271, 12.431, 4.456], [11.442, 12.285, 4.511], [4.975, 6.579, 12.461], [13.379, 4.08, 8.801], [1.181, 11.197, 5.21], [9.833, 9.191, 9.711], [10.32, 8.212, 3.868], [5.915, 13.658, 13.933], [10.438, 4.285, 6.47], [2.796, 13.425, 13.359], [2.563, 11.548, 0.551], [9.303, 14.218, 12.603], [1.979, 3.507, 6.407], [3.757, 7.779, 0.823], [8.459, 14.619, 5.959], [8.528, 4.325, 2.486], [12.073, 12.297, 10.503], [4.963, 5.279, 4.079], [10.58, 0.175, 9.862], [11.093, 1.621, 3.746], [10.473, 6.882, 8.156], [2.272, 4.876, 13.62], [0.539, 6.929, 11.605], [13.69, 6.737, 5.778], [14.272, 3.343, 12.322], [5.961, 9.35, 9.647], [0.946, 5.099, 3.066], [14.076, 7.201, 2.507], [11.701, 0.389, 7.221], [2.742, 9.144, 3.008], [8.532, 11.782, 11.301], [5.509, 1.862, 3.979]]}}, "structure_relaxed_by_dft": {"cubic_cell_side_angstrom": 15.144, "positions_angstrom": {"Sb": [[3.291, 10.977, 7.294], [10.545, 7.228, 14.924], [6.015, 14.631, 6.396], [1.375, 9.908, 14.293], [3.088, 5.236, 1.416], [10.614, 3.319, 12.682], [3.085, 1.713, 8.786], [9.049, 12.035, 4.556], [5.344, 4.643, 10.503], [14.529, 4.566, 14.986], [11.941, 1.603, 0.84], [2.132, 2.006, 13.79], [6.283, 0.877, 10.844], [3.422, 8.052, 10.745], [14.484, 1.94, 7.134], [8.854, 12.742, 8.451], [6.81, 5.869, 0.802], [11.758, 5.233, 4.3], [7.512, 7.759, 11.983], [12.23, 11.12, 2.16], [12.094, 9.165, 11.922], [0.669, 13.81, 7.331], [0.41, 10.56, 9.917], [1.165, 5.179, 8.564], [2.328, 13.741, 3.914], [7.831, 6.88, 4.03], [11.792, 8.704, 6.409], [14.846, 13.476, 1.121], [7.285, 7.098, 8.053], [6.016, 14.437, 2.433], [6.633, 11.748, 0.509], [5.696, 11.746, 11.836]], "Se": [[6.304, 13.204, 8.637], [12.05, 4.207, 0.743], [7.576, 8.177, 1.656], [3.726, 0.222, 10.943], [14.547, 11.6, 13.733], [14.026, 7.365, 15.075], [8.481, 5.873, 13.906], [8.769, 10.553, 6.863], [2.388, 3.697, 10.37], [14.853, 11.042, 2.138], [7.917, 5.66, 10.391], [12.238, 13.428, 0.876], [12.671, 1.767, 12.652], [13.205, 3.011, 4.228], [2.298, 12.658, 9.05], [11.482, 6.702, 12.535], [9.743, 9.504, 13.888], [2.669, 10.308, 12.014], [0.444, 0.642, 9.203], [2.863, 14.991, 6.134], [0.43, 2.033, 0.586], [5.898, 10.067, 13.843], [1.802, 9.034, 8.25], [4.774, 6.239, 8.279], [5.876, 2.521, 8.802]], "Te": [[13.907, 8.04, 9.96], [3.934, 7.62, 5.328], [8.804, 14.221, 2.19], [13.535, 11.717, 8.15], [4.477, 2.148, 0.276], [9.307, 1.772, 14.781], [6.211, 2.866, 12.872], [6.363, 9.131, 5.858], [9.347, 2.488, 10.243], [7.793, 4.729, 6.428], [3.079, 1.701, 2.813], [9.386, 11.533, 0.382], [14.885, 14.823, 3.69], [0.09, 13.342, 12.009], [5.636, 12.505, 4.575], [11.925, 12.209, 4.717], [4.981, 6.731, 12.866], [13.653, 4.009, 8.845], [1.237, 11.374, 5.371], [10.104, 9.365, 9.903], [10.396, 8.422, 3.987], [6.476, 14.17, 13.974], [10.472, 4.211, 6.715], [2.831, 13.889, 13.594], [2.775, 12.025, 0.529], [9.043, 14.436, 13.013], [1.997, 3.59, 6.455], [3.722, 7.953, 0.951], [8.881, 14.528, 5.981], [8.586, 4.498, 2.502], [12.685, 12.55, 10.622], [5.045, 5.484, 3.981], [10.895, 0.184, 9.881], [11.167, 1.546, 3.604], [10.617, 7.02, 8.393], [2.17, 5.025, 13.824], [0.504, 6.727, 11.827], [13.728, 6.696, 5.787], [14.074, 3.918, 12.092], [5.79, 9.532, 9.931], [0.461, 5.19, 2.663], [13.846, 7.343, 2.51], [12.014, 0.405, 7.382], [2.686, 9.125, 3.209], [8.503, 11.93, 11.43], [5.714, 1.772, 3.769]]}}, "structure_as_vasp_had_left_it": {"cubic_cell_side_angstrom": 15.141, "positions_angstrom": {"Sb": [[3.303, 10.984, 7.276], [10.522, 7.261, 14.934], [5.957, 14.673, 6.382], [1.369, 9.853, 14.285], [3.123, 5.218, 1.429], [10.625, 3.326, 12.674], [3.092, 1.687, 8.797], [9.016, 12.091, 4.552], [5.368, 4.627, 10.514], [14.545, 4.563, 15.026], [11.95, 1.604, 0.827], [2.141, 1.985, 13.793], [6.316, 0.865, 10.817], [3.448, 8.03, 10.672], [14.482, 1.944, 7.146], [8.801, 12.772, 8.442], [6.808, 5.875, 0.794], [11.769, 5.222, 4.296], [7.526, 7.775, 11.972], [12.18, 11.125, 2.17], [12.089, 9.188, 11.928], [0.633, 13.795, 7.33], [0.449, 10.563, 9.943], [1.181, 5.172, 8.594], [2.314, 13.727, 3.905], [7.841, 6.885, 4.034], [11.827, 8.696, 6.408], [14.831, 13.438, 1.112], [7.294, 7.111, 8.053], [5.97, 14.438, 2.411], [6.592, 11.749, 0.496], [5.67, 11.77, 11.816]], "Se": [[6.246, 13.217, 8.624], [12.048, 4.214, 0.754], [7.586, 8.183, 1.651], [3.752, 0.207, 10.96], [14.528, 11.548, 13.731], [14.084, 7.363, 15.102], [8.485, 5.886, 13.894], [8.747, 10.578, 6.853], [2.403, 3.674, 10.39], [14.809, 11.01, 2.151], [7.934, 5.663, 10.382], [12.218, 13.428, 0.868], [12.667, 1.753, 12.657], [13.213, 2.991, 4.23], [2.306, 12.668, 9.035], [11.498, 6.723, 12.556], [9.733, 9.535, 13.878], [2.663, 10.274, 11.997], [0.431, 0.623, 9.215], [2.845, 14.996, 6.119], [0.457, 2.001, 0.615], [5.877, 10.067, 13.813], [1.808, 9.036, 8.237], [4.777, 6.244, 8.281], [5.87, 2.504, 8.768]], "Te": [[13.92, 8.047, 9.976], [3.927, 7.618, 5.339], [8.769, 14.229, 2.166], [13.545, 11.697, 8.145], [4.491, 2.145, 0.29], [9.3, 1.783, 14.773], [6.235, 2.856, 12.858], [6.375, 9.148, 5.86], [9.352, 2.49, 10.223], [7.794, 4.731, 6.421], [3.044, 1.71, 2.791], [9.356, 11.582, 0.375], [14.86, 14.802, 3.676], [0.07, 13.303, 12.008], [5.62, 12.515, 4.57], [11.902, 12.232, 4.729], [4.99, 6.722, 12.836], [13.653, 4.005, 8.887], [1.222, 11.364, 5.364], [10.113, 9.389, 9.884], [10.431, 8.402, 3.983], [6.436, 14.168, 13.937], [10.475, 4.208, 6.725], [2.861, 13.846, 13.613], [2.754, 11.977, 0.549], [9.031, 14.45, 13.0], [2.01, 3.579, 6.475], [3.725, 7.948, 0.953], [8.841, 14.587, 5.977], [8.582, 4.493, 2.498], [12.68, 12.568, 10.611], [5.061, 5.485, 3.989], [10.909, 0.186, 9.865], [11.164, 1.544, 3.602], [10.619, 7.026, 8.387], [2.19, 5.0, 13.829], [0.514, 6.698, 11.835], [13.749, 6.663, 5.807], [14.077, 3.925, 12.107], [5.793, 9.545, 9.898], [0.498, 5.172, 2.7], [13.875, 7.33, 2.54], [12.005, 0.403, 7.355], [2.686, 9.124, 3.214], [8.488, 11.939, 11.411], [5.691, 1.773, 3.774]]}}, "notes_on_the_results": {"why_null": "Values of youngs_modulus_gpa, bulk_modulus_gpa and shear_modulus_gpa that aren't known to be sound are left out."}, "run_times": ["melt and quench on a learned NEP in LAMMPS, and an anneal on PET-MAD-S 1.6, 6 runs (97 to 103 atoms): 653 to 1,347 s each on 4 vCPUs (AMD EPYC).", "r²SCAN+rVV10 relaxation in our DFT code, 6 runs (97 to 103 atoms): 92 to 201 s each on 8 vCPUs (AMD EPYC, Intel Xeon).", "r²SCAN optical spectrum and HSE06 levels in our DFT code, 6 runs (97 to 103 atoms): 123 to 176 s each on 16 vCPUs (AMD EPYC)."]}